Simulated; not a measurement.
{"formula": "Co7Ga3", "space_group": "C2/m", "property": "magnetocrystalline anisotropy and orbital moments", "method": {"name": "r²SCAN with spin–orbit coupling, in the projected form, by second variation, summed by tetrahedra, without the spins' canting", "program": "dft", "known_error": "On 20 ferromagnetic metals in our tests, given their measured structures and orders, it had the measured easy direction for 16 and the anisotropy constant within a factor of two for 10, but another order can reverse its sign. r²SCAN has no unique form for spins that can tilt. On 60 random magnets with small cells, in the DFT code but with smearing, older PAW data and coarser k-meshes, the spin–orbit part in its multicollinear form, which we trust less, differed from the projected form's by a median of 21%, and had the other sign for 6."}, "notes": ["The anisotropy is for 0 K, and includes the dipolar energy. We haven't tested the orbital moments against measurements.", "An element's sites are numbered as they come in the structure.", "The remaining notes are on the crystal's structure and ground state.", "r²SCAN puts the magnetic metals Cr, Fe and Co too low in energy beside many of their compounds, so one that has been made can seem unstable, most of all where that element is among its competing phases.", "r²SCAN can give a metal moments that are too large, or that the real one lacks, and can choose the wrong order."], "caution": "Some of these results are doubtful; see the notes after them.", "values": {"anisotropy_constant_MJ_per_m3": 0.016, "anisotropy_energy_meV_per_magnetic_atom": 0.0017, "hard_axis": "[−0.44 0 1]", "direction_is_clear_of_the_k_point_error": false, "spin_magnetisation_T": 1.09, "orbital_moments_μB": {"spins along b": {"Co1": 0.051, "Co2": 0.05, "Co3": 0.055, "Co4": 0.072}, "spins along [0.39 0 1]": {"Co1": 0.062, "Co2": 0.052, "Co3": 0.048, "Co4": 0.07}}}, "structure": {"cell": {"a": 12.112, "b": 4.021, "c": 4.935, "beta": 105.97}, "sites": [["Co", "2a", 0, 0, 0], ["Co", "4i", 0.2001, 0, 0.8031], ["Co", "4i", 0.4024, 0, 0.6057], ["Co", "4i", 0.4003, 0, 0.1009], ["Ga", "2c", 0, 0, 0.5], ["Ga", "4i", 0.2014, 0, 0.2941]], "relaxed_in": "r²SCAN", "starting_structure": "a calculated one from the Alexandria database"}, "ground_state": {"method": "r²SCAN", "program": "dft", "energy_above_hull_meV_per_atom": 4, "magnetic_order": "ferromagnetic"}, "notes_on_the_results": {"notes": ["Spin–orbit coupling is added to the collinear state by second variation. In r²SCAN the spin moments within atomic spheres are Co1 1.60, Co2 1.39, Co3 1.44, Co4 2.19, Ga1 −0.04, Ga2 −0.04 μB.", "The easiest direction comes out as b. Spins along [0.39 0 1] cost 0.0017 meV per magnetic atom more, and along [−0.44 0 1], the hardest, 0.0936. The barrier between the first two is K = 0.016 MJ/m³, to within about 0.020 from the k-points and how they are summed. K is too near its error, so which direction is easier isn't settled.", "In meV per magnetic atom, the energy along [0.39 0 1] less that along b is made of −0.0033 from spin–orbit coupling in second variation with smearing, +0.0033 from removing the smearing and +0.0016 from the dipolar fields between the atoms (without a sample's shape). Half the change in each element's spin–orbit energy is Co −0.0048, Ga +0.0013. That splits what two elements cause together equally between them, and would add up to the first part if second order were exact. The shares leave out what removing the smearing adds, so they are at best a rough guide to which element causes the anisotropy.", "Orbital moments are means over a site's atoms, projected on orthogonalised (Löwdin) atomic orbitals, in second variation, and positive where parallel to the atom's spin.", "The anisotropy field 2|K|/M would be 0.0375 T and the hardness 0.13, but no field, magnetic hardness or energy product is given as a value, since K's sign isn't settled.", "The dipolar part is summed over the spin density of the run without spin–orbit coupling. It leaves out each atom's field on itself, taking an atom to be all the points that lie nearest to it.", "In its projected form, r²SCAN sees the spin density only along the direction that is being tested, so a tilt of the spins away from that direction has no exchange field. Symmetry lets the spins cant when they lie along some of these directions. The projected form leaves out the energy of that canting, which can exceed the whole anisotropy, and reverse its sign.", "The finest k-mesh has 2,880 points. The directions' energies are summed on it by tetrahedra, which have no smearing but converge more slowly with the k-mesh. The density, the spin and orbital moments and the elements' shares have a Gaussian smearing of 0.1 eV. The PAW data and the cutoff, of 561 eV, are the defaults of the DFT code."]}, "run_times": {"this_property": ["r²SCAN single point (10 atoms, 360 k-points, spin-polarised): 30 s on 8 vCPUs (Intel Xeon).", "NumPy and SciPy, dipolar sum over the spin density: 5 s on 8 vCPUs (Intel Xeon).", "r²SCAN single point with force-theorem magnetic anisotropy, continued from the converged state (10 atoms, 360 k-points, 2,880-point k-mesh for the non-self-consistent bands, spin-polarised): 5.8 min on 8 vCPUs (Intel Xeon).", "Together these used 51 vCPU-minutes."]}}